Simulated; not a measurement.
{"formula": "TlBi(SeO4)2", "space_group": "R-3", "property": "spin–orbit splittings at the band edges", "method": {"name": "r²SCAN with spin–orbit coupling", "program": "dft", "known_error": "In our tests on 11 semiconductors with no atom heavier than tellurium, r²SCAN's split-off energies were typically 5% under the measured ones (in Carrier and Wei, arXiv:cond-mat/0403409), while its gaps are usually too narrow, and its spin splittings have had only one test against measurement (Sakano et al., arXiv:1205.3005)."}, "notes": ["The bands, and so the gap, were made self-consistent with spin–orbit coupling, with no atom moved.", "The crystal has an inversion, which with time reversal keeps every level twofold, so no band's spins are split.", "The remaining notes are on the crystal's structure and ground state.", "With spin–orbit coupling a gap in r²SCAN is usually too narrow, so it needn't be nearer the real one than the gap without."], "caution": "The crystal's structure or ground state is in some doubt; see the notes after the results.", "values": {"r²SCAN_gap_without_the_coupling_eV": 3.76, "r²SCAN_gap_with_the_coupling_eV": 3.25, "valence_top_at": "Γ", "conduction_bottom_at": "Γ", "valence_spin_splitting_meV": 0, "valence_spin_splitting_coefficient_α_eV_Å": 0, "conduction_spin_splitting_meV": 0, "conduction_spin_splitting_coefficient_α_eV_Å": 0}, "structure": {"cell": {"a": 5.305, "c": 24.467}, "sites": [["Tl", "3a", 0, 0, 0], ["Bi", "3b", 0, 0, 0.5], ["Se", "6c", 0, 0, 0.2477], ["O", "6c", 0, 0, 0.3139], ["O", "18f", -0.0036, 0.2916, 0.2239]], "relaxed_in": "r²SCAN", "starting_structure": "a calculated one from the Alexandria database"}, "ground_state": {"method": "r²SCAN", "program": "dft", "energy_above_hull_meV_per_atom": 17, "magnetic_order": "none"}, "notes_on_the_results": {"notes": ["Without the coupling, neither edge is a threefold level that lies clear of the other bands, so no split-off energy is given.", "The remaining notes are on the crystal's structure and ground state.", "The crystal lies 17 meV per atom above another structure of this formula, one built by analogy with a form of TlBiS₂O₈, in space group C2/c.", "Without spin–orbit coupling, a wide gap in r²SCAN of an oxide of Bi is typically within about 10% of the measured edge of absorption."]}, "run_times": {"this_property": ["r²SCAN+SOC single point with band energies (12 atoms, 49 k-points, with a search for the band edges over many further k-points): 9 s on 16 vCPUs (Intel Xeon)."]}}